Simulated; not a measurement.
{"formula": "K2ScPaSe4", "space_group": "P2/m", "property": "electric field gradients and quadrupole couplings", "method": {"name": "r²SCAN+rVV10", "program": "dft", "known_error": "In our tests on 74 crystals, none a known magnet or with a U, 83 quadrupole couplings lay typically 10% from the measured ones, but small ones can be far off, and in four salts with nearly degenerate d orbitals Fe's Mössbauer splittings were mostly 1.6 to 3 times too large."}, "notes": ["The gradients are for atoms at rest. Vzz is the tensor's principal value of largest size. A coupling is the size of eQVzz/h, for the isotope's tabulated quadrupole moment Q (Stone, IAEA, INDC(NDS)-0833, 2021). A site's number counts its element's sites in the structure's order.", "Spin–orbit coupling is left out, which can move the gradients at and beside Pa. In our tests it moved some heavy elements' by next to nothing, and Bi's in Bi₂Se₃ by over half.", "The gradients are those of the magnetic state, whose order, uneven filling of the orbitals or slight distortion can give a site a gradient or an asymmetry that the structure's symmetry forbids. Where it makes a site's atoms differ, the largest is given. An NQR line leaves out the hyperfine field of that order, which would split it.", "The remaining notes are on the crystal's structure and ground state.", "Few compounds of Pa have been made, so a missing competing phase is likelier than usual.", "A partly filled 5f shell has several states in r²SCAN, and a calculation can end in one that is up to 0.1 eV per atom above the lowest, with another gap and another ranking of the magnetic orders.", "r²SCAN puts the filled 5f levels of protactinium too high and the empty ones too low, which can close a gap.", "r²SCAN+rVV10 can give a metal moments that are too large, or that the real one lacks, and can choose the wrong order."], "caution": "The crystal's structure or ground state is in some doubt; see the notes after the results.", "structure": {"cell": {"a": 7.093, "b": 4.043, "c": 7.982, "beta": 106.68}, "sites": [["K", "1a", 0, 0, 0], ["K", "1e", 0.5, 0.5, 0], ["Sc", "1f", 0, 0.5, 0.5], ["Pa", "1g", 0.5, 0, 0.5], ["Se", "2m", 0.2234, 0, 0.702], ["Se", "2n", 0.2493, 0.5, 0.2874]], "relaxed_in": "r²SCAN+rVV10", "starting_structure": "a calculated one from the Alexandria database"}, "values": {"sites": {"K1": {"Vzz_1e21_V_per_m2": -1.89, "asymmetry": 0.28, "isotope": "39K", "quadrupole_coupling_size_MHz": 2.76, "highest_NQR_line_MHz": 1.4}, "K2": {"Vzz_1e21_V_per_m2": -1.64, "asymmetry": 0.28, "isotope": "39K", "quadrupole_coupling_size_MHz": 2.39, "highest_NQR_line_MHz": 1.21}, "Sc": {"Vzz_1e21_V_per_m2": -0.36, "asymmetry": 0.23, "Vzz_axis": "at 13° to its shortest bond (to Se)", "isotope": "45Sc", "quadrupole_coupling_size_MHz": 1.93, "highest_NQR_line_MHz": 0.412}, "Pa": {"Vzz_1e21_V_per_m2": null}, "Se1": {"Vzz_1e21_V_per_m2": -4.85, "asymmetry": 0.02}, "Se2": {"Vzz_1e21_V_per_m2": 5.4, "asymmetry": 0.11}}}, "ground_state": {"method": "r²SCAN+rVV10", "program": "dft", "energy_above_hull_meV_per_atom": 33, "magnetic_order": "antiferromagnetic"}, "notes_on_the_results": {"notes": ["In 10²¹ V/m², Vzz comes out as +12.8 (asymmetry 0.29) at Pa. That isn't given as a value, since the f shell may be partly filled, and this calculation can't be relied on for which of its orbitals are filled.", "At K1, K2, Se1 and Se2, a coarser mesh of k-points may change the gradient by up to a quarter, or by 0.04 × 10²¹ V/m² where it is small.", "The remaining notes are on the crystal's structure and ground state.", "The ground state's moments on protactinium are the spins alone, without the orbital moments that spin–orbit coupling brings. The real moments on protactinium, and their order, may be quite different, or they may vanish."]}, "run_times": {"this_property": ["r²SCAN+rVV10 single point with electric field gradients, 2 runs (16 atoms, spin-polarised): 2.0 min (216 k-points) and 3.1 min (432 k-points) on 16 vCPUs (Intel Xeon)."]}}